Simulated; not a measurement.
{"formula": "Tl2Hg3S4", "space_group": "C2/c", "property": "the gap and the moments in a hybrid functional", "method": {"name": "a hybrid functional, starting from the crystal as relaxed in r²SCAN+rVV10", "program": "dft", "settings": {"hybrid": "B3LYP"}, "run_in": "B3LYP", "as_run": ["The DFT code calculated the crystal as relaxed in r²SCAN+rVV10, with no atom moved, in B3LYP, which has 20% exact exchange at every range, with parameters fitted to molecules."], "in_general": "Bands and any moments are made self-consistent in the hybrid from the ground state's magnetic order, with atoms held and without spin–orbit coupling. The less a crystal screens, the more exact exchange it needs. In our tests against 125 nonmagnetic solids' measured gaps, HSE06 was mostly nearer where PBE0 gave under 5 eV, which averaged 0.5 too wide. PBE0 was nearer above. Beyond 6.5 eV both fell short. The DFT code gives the levels and the moments, and our own scripts find the band edges among them.", "caveats": ["Spin–orbit coupling, which is left out, may narrow this gap. In our tests on 202 insulators with thallium, pooled over methods from PBE and r²SCAN to hybrids and G₀W₀, it took 0.15 eV off the gap in the median, and up to 1.0."]}, "notes": ["The DFT code calculated the crystal as relaxed in r²SCAN+rVV10, with no atom moved, in B3LYP, which has 20% exact exchange at every range, with parameters fitted to molecules."], "structure": {"cell": {"a": 11.538, "b": 6.734, "c": 12.999, "beta": 114.91}, "sites": [["Tl", "8f", 0.1744, 0.0786, 0.0499], ["Hg", "4e", 0, 0.125, 0.25], ["Hg", "8f", 0.059, 0.3869, 0.6527], ["S", "8f", 0.0888, 0.3516, 0.4265], ["S", "8f", 0.1804, 0.1117, 0.7556]], "relaxed_in": "r²SCAN+rVV10", "starting_structure": "a measured one from the Crystallography Open Database"}, "values": {"band_gap_by_B3LYP_in_eV": 2.69}, "notes_on_the_results": {"notes": ["Band gap (B3LYP): 2.69 eV, indirect, from a point near k = (0.73, 0.4, −0.24) to Γ. The least direct gap is 2.84 eV, at the zone-boundary point k = (0.5, 0.5, 0). Spin–orbit coupling, which is left out, may narrow this gap. In our tests on 202 insulators with thallium, pooled over methods from PBE and r²SCAN to hybrids and G₀W₀, it took 0.15 eV off the gap in the median, and up to 1.0. r²SCAN+rVV10's own gap is 1.77 eV, and its least direct gap is 1.98 eV. Here k is in the reciprocal axes of the conventional cell."]}, "run_times": {"this_calculation": ["B3LYP single point with band energies (18 atoms, 24 k-points, bands at 4 k-points): 45 s on 16 vCPUs (AMD EPYC)."]}}